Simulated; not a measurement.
{"formula": "Sc5Pt4Si6", "space_group": "Immm", "property": "electric field gradients and quadrupole couplings", "method": {"name": "r²SCAN", "program": "dft", "known_error": "These runs use's own PAW data, which differ from the ground state's."}, "notes": ["The gradients are for atoms at rest. Vzz is the tensor's principal value of largest size. A coupling is the size of eQVzz/h, for the isotope's tabulated quadrupole moment Q (Stone, IAEA, INDC(NDS)-0833, 2021). A site's number counts its element's sites in the structure's order.", "Spin–orbit coupling is left out, which can move the gradients at and beside Pt. In our tests it moved some heavy elements' by next to nothing, and Bi's in Bi₂Se₃ by over half.", "We haven't compared a gradient at Pt with measurement, so the known error doesn't cover it."], "caution": "Some of these results are doubtful; see the notes after them.", "values": {"sites": {"Sc1": {"Vzz_1e21_V_per_m2": -1.96, "asymmetry": 0.43, "isotope": "45Sc", "quadrupole_coupling_size_MHz": 10.4, "highest_NQR_line_MHz": 2.19}, "Sc2": {"Vzz_1e21_V_per_m2": 1.56, "asymmetry": 0.06, "isotope": "45Sc", "quadrupole_coupling_size_MHz": 8.31, "highest_NQR_line_MHz": 1.78}, "Sc3": {"Vzz_1e21_V_per_m2": -0.37, "asymmetry": 0.77, "isotope": "45Sc", "quadrupole_coupling_size_MHz": 1.95, "highest_NQR_line_MHz": 0.392}, "Pt": {"Vzz_1e21_V_per_m2": 18.4, "asymmetry": 0.62, "Vzz_axis": "towards a neighbouring Si"}, "Si1": {"Vzz_1e21_V_per_m2": 1.25, "asymmetry": 0.91}, "Si2": {"Vzz_1e21_V_per_m2": 2.82, "asymmetry": 0.32}}}, "structure": {"cell": {"a": 4.001, "b": 9.363, "c": 13.259}, "sites": [["Sc", "2a", 0, 0, 0], ["Sc", "4h", 0, 0.1723, 0.5], ["Sc", "4i", 0, 0, 0.2748], ["Pt", "8l", 0, 0.2658, 0.1656], ["Si", "4j", 0.5, 0, 0.4118], ["Si", "8l", 0, 0.3748, 0.3506]], "relaxed_in": "r²SCAN", "starting_structure": "a calculated one, made by putting other elements into a structure from the Materials Project or the Crystallography Open Database and relaxing it with the learned potential PET-OMat"}, "ground_state": {"method": "r²SCAN", "program": "dft", "energy_above_hull_meV_per_atom": 0, "magnetic_order": "none"}, "notes_on_the_results": {"notes": ["By Löwdin's projections in the DFT code, Pt's d orbitals hold 8.99 electrons, and dxy + dx²−y² − (dxz + dyz)/2 − dz² is −0.02, with z along the axis of Vzz. These counts move charge from anions to cations, so they compare only between sites with like neighbours, and to about 0.03 electron. A positive imbalance makes Vzz more positive, but uneven p orbitals, which aren't counted, often outweigh it.", "The gradient at Pt is what is left of large parts that cancel.", "At Sc1, Sc2, Sc3, Si1 and Si2, a coarser mesh of k-points may change the gradient by up to a quarter, or by 0.04 × 10²¹ V/m² where it is small.", "Where the asymmetry is near 1, Vzz's sign and axis say little."]}, "run_times": {"this_property": ["r²SCAN single point with electric field gradients (15 atoms, 864 k-points): 2.7 min on 4 vCPUs (Intel Xeon).", "r²SCAN single point with electric field gradients on a coarser k-mesh as a check (15 atoms, 400 k-points): 42 s on 4 vCPUs (Intel Xeon).", "r²SCAN single point (15 atoms, 400 k-points): 16 s on 16 vCPUs (AMD EPYC).", "Together these used 18 vCPU-minutes."]}}